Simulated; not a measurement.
{"title": "On CoCl₂(10-14) with one added CoCl₂ unit, one Co atom takes 2 NH₃", "sort": "ligand addition", "process": "A model of a step in thermal atomic layer etching. Materials and reagents are varied systematically, so this pair needn't be a known or workable etch.", "surface": "CoCl₂(10-14) with one added CoCl₂ unit. The reacting atom is the added Co. As prepared it has 4 Cl as neighbours, of which 1 Cl is terminal. But the starting surface here is a rebuilt form that a search found, 0.15 eV below the prepared one in r²SCAN+rVV10, in which the Co atom has moved 2.9 Å and has 4 Cl as neighbours.", "notation": "Each energy is that of its equation's right side less the left, so it's negative where energy is released. What isn't in square brackets is a gas.", "series": [{"series": "On chlorides, heavier halides and chlorinated surfaces, a metal atom takes 2 NH₃", "what_changes": "the surface", "here": "CoCl₂(10-14) with one added CoCl₂ unit"}, {"series": "On CoCl₂(10-14) with one added CoCl₂ unit, one Co atom takes 2 of a neutral base", "what_changes": "the ligand", "here": "NH₃"}, {"series": "On CoCl₂(10-14) with one added CoCl₂ unit, one Co atom takes one NH₃ after another", "what_changes": "their number", "here": 2}], "method": {"slab": "The slab was cut from the crystal, at r²SCAN+rVV10's lattice, as a stoichiometric and nonpolar one whose ending the learned potential PET-MAD chose. Both its sides were relaxed in r²SCAN+rVV10 before its lowest atoms were held. One formula unit was then put on top, in the lowest place that the potential found, as a model of a rough surface. Its ions start in high spin, all parallel. The searches for lower electronic states keep that order, and no Hubbard U is used. For this record DFT relaxed all but the 18 held atoms of the slab's 75 (Co₂₅Cl₅₀), in a periodic cell of 12.70 by 12.70 Å at 67° (1.49 nm²) that is 30 Å high.", "dft": "Plane-wave PAW DFT in our DFT code, with a cutoff of 570 eV (around which the plane waves fade out), the Γ point alone, Gaussian smearing of 0.02 eV and a dipole correction. Each gas is one molecule in a box, at the same cutoff. Structures were converged on r²SCAN+rVV10's own forces, to 0.03 eV/Å unless a doubt says otherwise, by our optimiser, in which a learned potential only chooses the next point. Each energy is then a single point with a search for lower electronic states, magnetic ones included. The values in HSE06-D3(BJ), rev-vdW-DF2, RPBE and ωB97M-V are such single points on r²SCAN+rVV10's structures, and not those methods' own minima or saddles. RPBE has no dispersion term, so can put a state that dispersion binds, as it does a large adsorbed molecule, far too high.", "search": "Each changed surface was searched with the potential PET-MAD-S 1.6, learned from r²SCAN without spin, with D3(BJ) added, in 240 to 480 relaxations from random starts, short hot dynamics, ligands placed anew and hops of anions. That potential was shown Mg in place of Co, and Zn for the reacting atom. The lowest forms were then annealed and ranked again by a second learned potential, for further starts. Only forms in which every ligand is whole and bonded to the reacting atom, and no other metal atom has moved by over 1.6 Å, were counted. Those counts include a deeper search, from new starts and with more moves of anions, for the surface with 2 NH₃ on its Co atom and the surface without its Co atom and 2 Cl. The vacancy was also searched without the limit on moves, which gained 0.1 eV at most. More starts were then made from these states' forms and their relatives' (with other ligands, or more or fewer, on this slab or a like one), and most were first relaxed and ranked with a second learned potential. Such a start led DFT to the given form of [the starting surface]. This record's counts and times leave out that ranking, and the starts that weren't kept. Molecules' shapes and spins were searched with the learned potential OrbMol-v2. DFT relaxed the lowest one or few of each, and its own lowest is given. A lower form may exist.", "crystal": "The bulk crystal is CoCl₂ in the space group R-3m, relaxed in r²SCAN+rVV10, with a 7×7×7 mesh of k-points. It starts as a ferromagnet, and its largest moment in μB ends at 2.7 in HSE06-D3(BJ), 2.5 in RPBE, 2.5 in rev-vdW-DF2, 2.6 in r²SCAN+rVV10 and 2.7 in ωB97M-V."}, "known_errors": ["This sort of step hasn't been checked against measurements on surfaces.", "A search with twice the effort and another seed led DFT to a form of one of the changed surfaces over 0.1 eV lower in 11 of 46 repeated cases (by up to 1.33 eV). Those repeats were made without any deeper search. On halides, slabs with 1.5 to 2.1 times the atoms changed 12 cases' energies by 0.076 eV on average (2.1% of their mean size), and by at most 0.22. VASP, on the same structures and where it found the same total moments, changed 26 cases' energies by 0.035 eV on average (1.3% of their mean size), and by at most 0.18. A finer k-mesh changed 24 cases' energies by 0.007 eV on average (0.2% of their mean size), and by at most 0.08.", "With two or more ligands on the atom, one search alone can miss a far lower form. ", "Molecules and crystals passed our check of the changes between like cases, against measured or tabulated enthalpies, which include the vibrations that these energies lack. r²SCAN+rVV10's mean errors, with their shares of the enthalpies' mean size, were 0.17 eV (5%) for 19 sublimations of halides, 0.10 eV (9%) for 13 gaseous dimers and adducts, 0.31 eV (33%) for 9 gas reactions that each exchange two to four F for Cl (half of it from InF₃ alone) and 0.33 eV (35%) for 4 reactions that form gaseous acetylacetonates. In the first two groups its values mostly lie above the enthalpies. On r²SCAN+rVV10's structures the four shares were 4, 8, 50 and 52% in HSE06-D3(BJ); 11, 10, 39 and 46% in rev-vdW-DF2; 43, 42, 41 and 53% in RPBE; 4, 5, 35 and 24% in ωB97M-V.", "Energies are electronic ones, extrapolated to no smearing, with no zero-point, thermal or entropy terms and no spin–orbit coupling. They hold for this slab and coverage, and the slab's size wasn't varied for this case.", "These are differences between minima. No barrier was calculated, nor any decomposition of the ligands, and each gas is the one written molecule, though some would condense or form larger ones."], "values": [{"quantity": "energy to take up the last ligand", "definition": "[the surface with 1 NH₃ on its Co atom] + NH₃ → [the surface with 2 NH₃ on its Co atom]", "eV": {"r²SCAN+rVV10": -0.97, "HSE06-D3(BJ)": -0.96, "rev-vdW-DF2": -0.85, "RPBE": -0.2, "ωB97M-V": -1.05}, "agreement": "The 4 methods with dispersion agree on the sign, and span 0.20 eV, or 21% of r²SCAN+rVV10's value. RPBE, without dispersion, has the same sign as r²SCAN+rVV10."}, {"quantity": "energy for the atom to leave with its ligands", "definition": "[the surface with 2 NH₃ on its Co atom] → [the surface without its Co atom and 2 Cl] + CoCl₂(NH₃)₂", "eV": {"r²SCAN+rVV10": 1.76, "HSE06-D3(BJ)": 1.71, "rev-vdW-DF2": 1.57, "RPBE": -0.05, "ωB97M-V": 1.86}, "agreement": "The 4 methods with dispersion agree on the sign, and span 0.29 eV, or 16% of r²SCAN+rVV10's value. RPBE, without dispersion, has the opposite sign to r²SCAN+rVV10."}, {"quantity": "energy for the atom to leave as its plain halide", "definition": "[the starting surface] → [the surface without its Co atom and 2 Cl] + CoCl₂", "eV": {"r²SCAN+rVV10": 1.56, "HSE06-D3(BJ)": 1.38, "rev-vdW-DF2": 1.44, "RPBE": 0.37, "ωB97M-V": 1.33}, "agreement": "The 4 methods with dispersion agree on the sign, and span 0.23 eV, or 15% of r²SCAN+rVV10's value. RPBE, without dispersion, has the same sign as r²SCAN+rVV10."}, {"quantity": "energy of the whole removal from this site", "definition": "[the starting surface] + 2 NH₃ → [the surface without its Co atom and 2 Cl] + CoCl₂(NH₃)₂", "eV": {"r²SCAN+rVV10": -0.79, "HSE06-D3(BJ)": -0.93, "rev-vdW-DF2": -0.6, "RPBE": -1.24, "ωB97M-V": -0.95}, "agreement": "The 4 methods with dispersion agree on the sign, and span 0.35 eV, or 44% of r²SCAN+rVV10's value. RPBE, without dispersion, has the same sign as r²SCAN+rVV10."}, {"quantity": "energy of the whole removal from the bulk crystal", "definition": "[one Co atom's share of the bulk crystal] + 2 NH₃ → CoCl₂(NH₃)₂", "eV": {"r²SCAN+rVV10": -0.05, "HSE06-D3(BJ)": 0.04, "rev-vdW-DF2": -0.15, "RPBE": -0.84, "ωB97M-V": 0.1}, "agreement": "The 4 methods with dispersion disagree on the sign, and span 0.25 eV. RPBE, without dispersion, has the same sign as r²SCAN+rVV10."}], "notes": ["With 2 NH₃, a form with a ligand on a neighbouring atom may lie lower.", "With 2 NH₃, the Co atom has moved 4.0 Å from its place in the rebuilt surface.", "For CoCl₂(NH₃)₂, a form whose total moment is 2 μB smaller lies only 0.13 eV higher in r²SCAN+rVV10. The other methods didn't calculate it.", "In rev-vdW-DF2 a slab has next to no gap where r²SCAN+rVV10 gives it one, so those values are less sure.", "HSE06-D3(BJ)'s values are less sure, since the program warned of the starting surface, the surface with 1 NH₃ on its Co atom, the surface with 2 NH₃ on its Co atom and the surface without its Co atom and 2 Cl (dispersion reference change).", "rev-vdW-DF2's values are less sure, since the program warned of the surface with 2 NH₃ on its Co atom (unconfirmed state)."], "states": {"about": "All of these are r²SCAN+rVV10's, unless a key names another method. An atom's number is its place in the cell, and a bonded neighbour is any atom within about 1.3 times the sum of the covalent radii. Atoms' moments are Hirshfeld's. A slab's gap and edges are those of the whole thin slab at its k-points, surface states and underside included, so they aren't the material's own. Where a molecule has no bound empty level, its LUMO is a state of its box. The dipole is the whole cell's, and is positive where its positive end is on top. Numbers differ from state to state. Positions are those of the reacting atom, its ligands and their bonded neighbours, or of the atoms around a vacancy, with the vacuum along +z.", "each": [{"state": "the starting surface", "formula": "Co₂₅Cl₅₀", "other_starts_relaxed_by_dft_lie_higher_by_eV": [0.15], "bonded_neighbours_Å": {"Co73": "Cl74 2.19, Cl75 2.19, Cl63 2.30, Cl45 2.39"}, "bonds_that_tie_it_to_the_surface_Å": {"Co73": [2.19, 2.19, 2.3, 2.39]}, "bader_charges_e": {"Co73": 1.1}, "moments_muB": {"cell": 75.0, "Co73": 2.51, "sizes on the other Co": "2.62 to 2.64"}, "gap_eV": {"r²SCAN+rVV10": 1.24, "HSE06-D3(BJ)": 3.71}, "band_edges_from_the_vacuum_eV": {"r²SCAN+rVV10": {"highest_filled": -6.59, "lowest_empty": -5.35}, "HSE06-D3(BJ)": {"highest_filled": -7.79, "lowest_empty": -4.08}}, "dipole_e_Å": -0.15, "positions_Å": "Cl45 9.24 -4.32 13.93; Cl63 7.39 -1.58 14.16; Co73 8.33 -3.00 15.70; Cl74 10.11 -1.91 16.36; Cl75 6.64 -4.23 16.36"}, {"state": "the surface with 1 NH₃ on its Co atom", "formula": "Co₂₅NH₃Cl₅₀", "other_starts_relaxed_by_dft_lie_higher_by_eV": [0.0, 0.43], "bonded_neighbours_Å": {"Co73": "N76 2.03, Cl75 2.22, Cl74 2.22, Cl63 2.29"}, "bonds_that_tie_it_to_the_surface_Å": {"Co73": [2.22, 2.22, 2.29]}, "ligands'_bonds_to_metal_atoms_Å": ["NH₃: N76–Co73 2.03"], "rise_from_its_starting_place_Å": 0.35, "bader_charges_e": {"Co73": 1.17, "N76": -1.11, "sum over the ligands": 0.14}, "moments_muB": {"cell": 75.0, "Co73": 2.58, "sizes on the other Co": "2.62 to 2.64"}, "gap_eV": {"r²SCAN+rVV10": 1.45, "HSE06-D3(BJ)": 3.85}, "dipole_e_Å": 0.59}, {"state": "the surface with 2 NH₃ on its Co atom", "formula": "Co₂₅N₂H₆Cl₅₀", "other_starts_relaxed_by_dft_lie_higher_by_eV": [0.0, 0.0, 0.35], "bonded_neighbours_Å": {"Co73": "N76 2.10, N80 2.10, Cl62 2.36, Cl74 2.38, Cl53 2.38"}, "bonds_that_tie_it_to_the_surface_Å": {"Co73": [2.36, 2.38, 2.38]}, "ligands'_bonds_to_metal_atoms_Å": ["NH₃: N76–Co73 2.10", "NH₃: N80–Co73 2.10"], "rise_from_its_starting_place_Å": 0.34, "bader_charges_e": {"Co73": 1.23, "N76": -1.12, "N80": -1.12, "sum over the ligands": 0.21}, "moments_muB": {"cell": 75.0, "Co73": 2.64, "sizes on the other Co": "2.62 to 2.64"}, "gap_eV": {"r²SCAN+rVV10": 1.21, "HSE06-D3(BJ)": 3.63}, "band_edges_from_the_vacuum_eV": {"r²SCAN+rVV10": {"highest_filled": -5.68, "lowest_empty": -4.47}, "HSE06-D3(BJ)": {"highest_filled": -6.76, "lowest_empty": -3.13}}, "dipole_e_Å": 0.59, "positions_Å": "Cl53 12.52 0.14 16.25; Cl62 10.26 0.49 13.68; Co73 10.19 0.58 16.04; Cl74 9.70 -1.73 16.25; N76 10.67 2.63 16.15; H77 10.66 3.07 17.06; H78 10.08 3.18 15.53; H79 11.62 2.72 15.79; N80 8.12 0.94 16.15; H81 7.72 1.11 17.06; H82 7.67 0.10 15.78; H83 7.85 1.70 15.54"}, {"state": "NH₃", "formula": "NH₃", "bader_charges_e": {"N1": -1.05}}, {"state": "the surface without its Co atom and 2 Cl", "formula": "Co₂₄Cl₄₈", "other_starts_relaxed_by_dft_lie_higher_by_eV": [1.27], "bonded_neighbours_Å": {"Cl62": "Co15 2.32, Co17 2.32", "Cl45": "Co7 2.42, Co17 2.49, Co15 2.49", "Co17": "Cl62 2.32, Cl63 2.32, Cl47 2.35, Cl49 2.49, Cl45 2.49", "Co15": "Cl62 2.32, Cl72 2.32, Cl44 2.35, Cl60 2.49, Cl45 2.49", "Cl72": "Co10 2.32, Co15 2.32", "Co10": "Cl61 2.32, Cl72 2.32, Cl58 2.35, Cl60 2.49, Cl59 2.49"}, "moments_muB": {"cell": 72.0, "sizes on the other Co": "2.62 to 2.64"}, "gap_eV": {"r²SCAN+rVV10": 1.56, "HSE06-D3(BJ)": 3.9}, "dipole_e_Å": 0.01, "positions_Å": "Co10 17.50 11.90 13.64; Co15 14.56 9.95 13.64; Co17 11.62 8.00 13.64; Cl45 14.06 7.51 13.74; Cl62 12.31 10.15 14.15; Cl72 15.25 12.10 14.15"}, {"state": "CoCl₂(NH₃)₂", "formula": "CoN₂H₆Cl₂", "other_starts_relaxed_by_dft_lie_higher_by_eV": [0.13], "bonded_neighbours_Å": {"Co1": "N8 2.07, N4 2.07, Cl3 2.19, Cl2 2.19"}, "bader_charges_e": {"Co1": 1.17, "Cl2": -0.7, "Cl3": -0.7, "N4": -1.1, "N8": -1.1}, "moments_muB": {"molecule": 3.0, "Co1": 2.58, "Cl2": 0.14, "Cl3": 0.14}, "homo_lumo_gap_eV": {"r²SCAN+rVV10": 1.98, "HSE06-D3(BJ)": 4.49}, "positions_Å": "Co1 8.44 8.55 7.33; Cl2 10.03 9.81 6.49; Cl3 6.77 7.45 6.44; N4 7.45 9.91 8.54; H5 7.79 10.83 8.28; H6 7.53 9.83 9.55; H7 6.46 9.86 8.30; N8 9.56 7.02 8.17; H9 9.49 6.84 9.17; H10 10.53 7.19 7.95; H11 9.27 6.17 7.70"}, {"state": "CoCl₂", "formula": "CoCl₂", "bonded_neighbours_Å": {"Co1": "Cl2 2.06, Cl3 2.06"}, "bader_charges_e": {"Co1": 1.06, "Cl3": -0.53}, "moments_muB": {"molecule": 3.0, "Co1": 2.58, "Cl2": 0.21, "Cl3": 0.21}}]}, "run_times": ["r²SCAN+rVV10 relaxation in our DFT code, with the learned potential PET-MAD choosing the steps, 14 runs (72 to 83 atoms): 349 to 2,736 s each on 16 vCPUs (AMD EPYC, AMD EPYC 9755, Intel Xeon).", "r²SCAN+rVV10 single point in our DFT code, with a search for lower electronic states, 14 runs (72 to 83 atoms): 265 to 1,493 s each on 16 vCPUs (AMD EPYC, AMD EPYC 9755, Intel Xeon, Intel Xeon 6975P-C).", "search for low forms with the learned potential PET-MAD and D3(BJ), 7 runs (72 to 83 atoms): 703 to 1,686 s each on 16 vCPUs (AMD EPYC, Intel Xeon).", "search for low forms with the learned potential PET-MAD and D3(BJ) (75 atoms): 936 s on 32 vCPUs (AMD EPYC).", "rev-vdW-DF2 single point in our DFT code, with a search for lower electronic states, 5 runs (72 to 83 atoms): 110 to 640 s each on 16 vCPUs (AMD EPYC, AMD EPYC 9755, Intel Xeon 6975P-C).", "RPBE single point in our DFT code, with a search for lower electronic states, 5 runs (72 to 83 atoms): 76 to 450 s each on 16 vCPUs (AMD EPYC, AMD EPYC 9755, Intel Xeon 6975P-C).", "HSE06-D3(BJ) single point in our DFT code, with a search for lower electronic states, 3 runs (72 to 75 atoms): 45 to 46 s each on one H100.", "ωB97M-V single point in our DFT code, with a search for lower electronic states, 4 runs (72 to 83 atoms): 113 to 149 s each on one H100.", "anneals by molecular dynamics, and relaxations with a learned potential, and not DFT, 4 runs (72 to 83 atoms): 29 to 110 s each on one shared H100.", "HSE06-D3(BJ) single point in our DFT code, with a search for lower electronic states, 2 runs (79 to 83 atoms): 2,445 to 4,024 s each on 16 vCPUs (Intel Xeon).", "a run of our DFT code that needed more memory, 2 runs (79 to 83 atoms): 3,287 to 4,794 s each on 16 vCPUs (AMD EPYC, Intel Xeon 6975P-C).", "search for a molecule's low forms with the learned potential OrbMol-v2, 3 runs (3 to 11 atoms): 11 to 48 s each on 8 vCPUs (AMD EPYC).", "r²SCAN+rVV10 relaxation of a molecule in our DFT code, with the learned potential OrbMol-v2 choosing the steps, 4 runs (3 to 11 atoms): 15 to 209 s each on 16 vCPUs (AMD EPYC).", "r²SCAN+rVV10 single point of a molecule in our DFT code, with a search for lower electronic states, 2 runs (3 to 4 atoms): 36 to 79 s each on 8 vCPUs (AMD EPYC).", "rev-vdW-DF2 single point of a molecule in our DFT code, with a search for lower electronic states, 2 runs (3 to 4 atoms): 23 to 40 s each on 8 vCPUs (AMD EPYC).", "RPBE single point of a molecule in our DFT code, with a search for lower electronic states, 2 runs (3 to 4 atoms): 12 to 25 s each on 8 vCPUs (AMD EPYC).", "HSE06-D3(BJ) single point of a molecule in our DFT code, with a search for lower electronic states (4 atoms): 23 s on 8 vCPUs (AMD EPYC).", "ωB97M-V single point of a molecule in our DFT code, with a search for lower electronic states (4 atoms): 68 s on 8 vCPUs (AMD EPYC).", "ωB97M-V single point in our DFT code, with a search for lower electronic states (72 atoms): 126 s on one H200.", "r²SCAN+rVV10 single point of a molecule in our DFT code, with a search for lower electronic states, 2 runs (11 atoms): 95 to 98 s each on 16 vCPUs (AMD EPYC).", "rev-vdW-DF2 single point of a molecule in our DFT code, with a search for lower electronic states (11 atoms): 69 s on 16 vCPUs (AMD EPYC).", "RPBE single point of a molecule in our DFT code, with a search for lower electronic states (11 atoms): 30 s on 16 vCPUs (AMD EPYC).", "HSE06-D3(BJ) single point of a molecule in our DFT code, with a search for lower electronic states, 2 runs (3 to 11 atoms): 17 to 24 s each on one H200.", "ωB97M-V single point of a molecule in our DFT code, with a search for lower electronic states, 2 runs (3 to 11 atoms): 27 to 31 s each on one H200.", "r²SCAN+rVV10 single point of the bulk crystal in our DFT code, with a search for lower electronic states (3 atoms): 8 s on 16 vCPUs (AMD EPYC).", "rev-vdW-DF2 single point of the bulk crystal in our DFT code, with a search for lower electronic states (3 atoms): 6 s on 16 vCPUs (AMD EPYC).", "RPBE single point of the bulk crystal in our DFT code, with a search for lower electronic states (3 atoms): 6 s on 16 vCPUs (AMD EPYC).", "HSE06-D3(BJ) single point of the bulk crystal in our DFT code, with a search for lower electronic states (3 atoms): 100 s on 16 vCPUs (AMD EPYC).", "ωB97M-V single point of the bulk crystal in our DFT code, with a search for lower electronic states (3 atoms): 30 s on one H200."]}